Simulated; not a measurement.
{"series": "Core levels after adsorption of the C2 hydrocarbons on bare NiAl(110)", "what_changes": "the order of the C–C bond", "about": "These values are gathered from the members' own records, and the series may have further members that aren't given here. A pair of members is compared in the methods that have both. The methods disagree on it if two put it in opposite orders, each by more than any stated margin, and it's otherwise too close to tell if one is within that margin. Signs are counted likewise. A percentage is null where the mean size is within the margin. Agreement between methods doesn't show that they're right.", "quantities": [{"quantity": "C 1s binding energy from the Fermi level, in eV", "methods_and_checks": ["Plane-wave PAW DFT in VASP 6.6.1, as the difference of total energies with and without a core hole, corrected on a surface for the hole's periodic images. Each functional takes the same structure, which r²SCAN+rVV10 in our DFT code relaxed, mostly from a learned potential's proposal. Each element's binding energies are tied to one measured line, so the functionals' agreement on their size shows little, and it's their changes between members that test them. The runs have a frozen core, and on our test molecules r²SCAN's 2p shifts of Al, Si, P and S were on average 6 to 7% larger than all-electron PySCF's, by up to 0.6 eV, and some metals' were off by as large a share or more. A small shift whose initial- and final-state parts nearly cancel can be off by a larger one. A member with unlike atoms of an element gives the sort that its note names. Unless the quantity names an element, that atom can be of another element from one member to the next, as the one that binds comes first. Outside metals each face has its own zero, its vacuum level, so a change of binding energy between faces includes that of their potentials, and spectra wouldn't show it as it stands. Members can differ in their site and coverage, and their own records have the known errors."], "members": [{"member": "C2H4", "note": "1s of C in C2H4, bonded to 2 H and C, and to Ni of the surface; its sort is unchecked against measurements", "r²SCAN": 283.96, "RPBE": 283.98, "PBEsol": 284.06}, {"member": "C2H2", "note": "1s of C in C2H2, bonded to H and C, and to Al and 2 Ni of the surface; its sort is unchecked against measurements", "r²SCAN": 283.49, "RPBE": 283.57, "PBEsol": 283.74}], "agreement": {"margin": 0.1, "all methods": {"on_each_member's_sign": {"agree": 2, "disagree": 0}, "on_each_pair's_order": {"agree": 1, "disagree": 0}}, "RPBE against r²SCAN": {"on_each_member's_sign": {"agree": 2, "disagree": 0}, "on_each_pair's_order": {"agree": 1, "disagree": 0}, "mean_difference": 0.05, "mean_absolute_difference_as_percent_of_the_mean_size": 0.0, "mean_absolute_difference_in_changes_between_members_as_percent_of_their_mean_size": 12.8}, "PBEsol against r²SCAN": {"on_each_member's_sign": {"agree": 2, "disagree": 0}, "on_each_pair's_order": {"agree": 1, "disagree": 0}, "mean_difference": 0.175, "mean_absolute_difference_as_percent_of_the_mean_size": 0.1, "mean_absolute_difference_in_changes_between_members_as_percent_of_their_mean_size": 31.9}}}, {"quantity": "shift of the named atom's line from the free molecule's, in eV", "methods_and_checks": ["Plane-wave PAW DFT in VASP 6.6.1, as the difference of total energies with and without a core hole, corrected on a surface for the hole's periodic images. Each functional takes the same structure, which r²SCAN+rVV10 in our DFT code relaxed, mostly from a learned potential's proposal. Each element's binding energies are tied to one measured line, so the functionals' agreement on their size shows little, and it's their changes between members that test them. The runs have a frozen core, and on our test molecules r²SCAN's 2p shifts of Al, Si, P and S were on average 6 to 7% larger than all-electron PySCF's, by up to 0.6 eV, and some metals' were off by as large a share or more. A small shift whose initial- and final-state parts nearly cancel can be off by a larger one. A member with unlike atoms of an element gives the sort that its note names. Unless the quantity names an element, that atom can be of another element from one member to the next, as the one that binds comes first. Outside metals each face has its own zero, its vacuum level, so a change of binding energy between faces includes that of their potentials, and spectra wouldn't show it as it stands. Members can differ in their site and coverage, and their own records have the known errors."], "members": [{"member": "C2H4", "note": "1s of C in C2H4, bonded to 2 H and C, and to Ni of the surface; counted from free C2H4's C bonded to 2 H and C; its sort is unchecked against measurements", "r²SCAN": -2.05, "RPBE": -2.21, "PBEsol": -2.06}, {"member": "C2H2", "note": "1s of C in C2H2, bonded to H and C, and to Al and 2 Ni of the surface; counted from free C2H2's C bonded to H and C; its sort is unchecked against measurements", "r²SCAN": -3.04, "RPBE": -3.11, "PBEsol": -2.92}], "agreement": {"margin": 0.1, "all methods": {"on_each_member's_sign": {"agree": 2, "disagree": 0}, "on_each_pair's_order": {"agree": 1, "disagree": 0}}, "RPBE against r²SCAN": {"on_each_member's_sign": {"agree": 2, "disagree": 0}, "on_each_pair's_order": {"agree": 1, "disagree": 0}, "mean_difference": -0.115, "mean_absolute_difference_as_percent_of_the_mean_size": 4.5, "mean_absolute_difference_in_changes_between_members_as_percent_of_their_mean_size": 9.1}, "PBEsol against r²SCAN": {"on_each_member's_sign": {"agree": 2, "disagree": 0}, "on_each_pair's_order": {"agree": 1, "disagree": 0}, "mean_difference": 0.055, "mean_absolute_difference_as_percent_of_the_mean_size": 2.6, "mean_absolute_difference_in_changes_between_members_as_percent_of_their_mean_size": 13.1}}}, {"quantity": "shift from the substrate's own line, of a surface atom that the species has changed, in eV", "methods_and_checks": ["Plane-wave PAW DFT in VASP 6.6.1, as the difference of total energies with and without a core hole, corrected on a surface for the hole's periodic images. Each functional takes the same structure, which r²SCAN+rVV10 in our DFT code relaxed, mostly from a learned potential's proposal. Each element's binding energies are tied to one measured line, so the functionals' agreement on their size shows little, and it's their changes between members that test them. The runs have a frozen core, and on our test molecules r²SCAN's 2p shifts of Al, Si, P and S were on average 6 to 7% larger than all-electron PySCF's, by up to 0.6 eV, and some metals' were off by as large a share or more. A small shift whose initial- and final-state parts nearly cancel can be off by a larger one. A member with unlike atoms of an element gives the sort that its note names. Unless the quantity names an element, that atom can be of another element from one member to the next, as the one that binds comes first. Outside metals each face has its own zero, its vacuum level, so a change of binding energy between faces includes that of their potentials, and spectra wouldn't show it as it stands. Members can differ in their site and coverage, and their own records have the known errors."], "members": [{"member": "C2H4", "note": "2p3/2 of surface Ni bonded to 6 Al and 4 Ni, and to 2 C of the species; its sort is unchecked against measurements", "r²SCAN": 0.28, "RPBE": 0.25, "PBEsol": 0.24}, {"member": "C2H2", "note": "2p3/2 of surface Ni bonded to 6 Al and 4 Ni, and to 2 C of the species; its sort is unchecked against measurements", "r²SCAN": -0.32, "RPBE": -0.31, "PBEsol": -0.29}], "agreement": {"margin": 0.1, "all methods": {"on_each_member's_sign": {"agree": 2, "disagree": 0}, "on_each_pair's_order": {"agree": 1, "disagree": 0}}, "RPBE against r²SCAN": {"on_each_member's_sign": {"agree": 2, "disagree": 0}, "on_each_pair's_order": {"agree": 1, "disagree": 0}, "mean_difference": -0.01, "mean_absolute_difference_as_percent_of_the_mean_size": 6.7, "mean_absolute_difference_in_changes_between_members_as_percent_of_their_mean_size": 6.7}, "PBEsol against r²SCAN": {"on_each_member's_sign": {"agree": 2, "disagree": 0}, "on_each_pair's_order": {"agree": 1, "disagree": 0}, "mean_difference": -0.005, "mean_absolute_difference_as_percent_of_the_mean_size": 11.7, "mean_absolute_difference_in_changes_between_members_as_percent_of_their_mean_size": 11.7}}}]}